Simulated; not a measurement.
{"formula": "HfO2", "space_group": "P2_1/c", "property": "a dopant's or impurity's charge states, levels and formation energy", "of": {"defect": "Au on Hf's site"}, "series": ["Guests on Hf's site in HfO2 (P2_1/c)", "Au on Hf's site in different crystals"], "results": {"r²SCAN": {"method": {"name": "r²SCAN supercell at one k-point, searched from several starting structures in PBEsol, with more supplied afterwards, corrected for its size, and set against HSE06's band edges, with the energies of the states that are stable or nearly so from a larger supercell of 144 atoms", "program": "VASP 6.6.1 for the supercells and the alignment of the band edges, and our DFT code for the host's permittivities, gap in HSE06 and competing phases, with our own scripts for the search, the relaxations and the size correction", "known_error": "As it's run here, against 33 measured levels of 4d and 5d metals on a site (21 in Si or Ge), this method was 0.18 eV off on average, or 14% of the gap (35% at worst), and mostly too high, where guessing mid-gap is 26% off. Any that it didn't find in the gap (5) count as at its edge. That passed our mark. The tests of the method as it's run here weren't blind: the calculation, and our rules for which values count, were refined after results on those cases had been seen, though nothing was fitted to them. Formation energies were checked only for 8 interstitial 3d metals in Si, and were 0.43 eV (16%) from measured ones on average, and mostly too low.", "formation_energies": "They are VASP's, all lowered by 0.21 eV, which is our DFT code's difference from it on single points at a charge of −1, each with its own elements. That is because VASP's PAW files here are lighter. At a charge of −3 the shifted energy still lies about 0.14 eV below our DFT code's."}, "values": {"host_band_gap_in_HSE06_eV": 5.68, "stable_charges": [1, -1, -2, -3, -5], "further_charges_may_be_stable": true, "transition_levels": [{"charges": "+1/-1", "above_valence_band_eV": 1.45, "below_conduction_band_eV": 4.23}, {"charges": "-1/-2", "above_valence_band_eV": 3.27, "below_conduction_band_eV": 2.41}, {"charges": "-2/-3", "above_valence_band_eV": 3.49, "below_conduction_band_eV": 2.19}, {"charges": "-3/-5", "above_valence_band_eV": 4.69, "below_conduction_band_eV": 1.0}], "formation_energy_with_fermi_level_at_valence_band_top_eV": {"+1": 2.34, "0": 4.0, "-1": 5.24, "-2": 8.51, "-3": 12.0, "-4": 17.33, "-5": 21.38}, "formation_energy_with_fermi_level_in_mid_gap_eV": 2.4, "growth_for_these_energies": {"favours_the_defect": "most", "chemical_potentials_from_elements_at_0_K_eV": {"Au": 0.0, "Hf": -9.21}, "in_equilibrium_with": ["elemental Au", "O₂ gas at 1000 K and 1 bar"]}, "unpaired_electrons": {"+1": 0, "-1": 0, "-2": 1, "-3": 0, "-5": 0}, "capture_of_a_carrier": {"charge_before": -2, "captures": "hole", "zero_phonon_line_eV": 3.28, "relaxation_energy_eV": 1.07, "mean_phonon_energy_meV": 61, "huang_rhys_factor": 17.5, "classical_barrier_to_nonradiative_capture_eV": 1.14, "emission_peak_if_radiative_eV": 2.21, "emission_width_at_300_K_eV": 0.66}}, "bader_charges": {"method": "Bader's partition of r²SCAN's density in our DFT code, on VASP's structures and spins, in units of e. They are usually much smaller than formal charges.", "by_the_cell's_charge": {"+1": {"guest": 1.7, "atom_that_it_replaces": 2.73, "nearest_neighbours": [{"element": "O", "count": 6, "mean_charge": -1.12, "in_the_perfect_crystal": -1.36}]}, "−1": {"guest": 1.23, "atom_that_it_replaces": 2.73, "nearest_neighbours": [{"element": "O", "count": 4, "mean_charge": -1.19, "in_the_perfect_crystal": -1.36}]}, "−2": {"guest": 0.92, "atom_that_it_replaces": 2.73, "nearest_neighbours": [{"element": "O", "count": 4, "mean_charge": -1.25, "in_the_perfect_crystal": -1.36}]}, "−3": {"guest": 0.4, "atom_that_it_replaces": 2.73, "nearest_neighbours": [{"element": "O", "count": 2, "mean_charge": -1.2, "in_the_perfect_crystal": -1.34}]}, "−5": {"guest": -0.5, "atom_that_it_replaces": 2.73, "nearest_neighbours": [{"element": "Hf", "count": 1, "mean_charge": 2.55, "in_the_perfect_crystal": 2.73}, {"element": "O", "count": 1, "mean_charge": -1.26, "in_the_perfect_crystal": -1.34}]}}}, "second_code": {"method": "Our DFT code repeated the stable states in r²SCAN as single points on VASP's structures and spins, with its own PAW files and its own energies of the elements. It then searched each for a lower electronic state, with the spin free and the atoms held. The structures, the band edges, any change in a larger supercell and any hydrogen-like estimate are taken from the first calculation, so those aren't checked.", "levels_above_valence_band": {"(+1/−1)": {"VASP_eV": 1.45, "dft_eV": 1.52, "difference_as_percent_of_the_gap": 1.2}, "(−1/−2)": {"VASP_eV": 3.27, "dft_eV": 3.37, "difference_as_percent_of_the_gap": 1.7}, "(−2/−3)": {"VASP_eV": 3.49, "dft_eV": 3.54, "difference_as_percent_of_the_gap": 0.8}, "(−3/−5)": {"VASP_eV": 4.69, "dft_eV": 4.66, "difference_as_percent_of_the_gap": -0.4}}, "formation_energy_from_the_elements_in_mid_gap": {"VASP_eV": 11.82, "dft_eV": 11.61, "difference_as_percent": -1.8}, "search_by_charge": {"+1": "It found no state more than 0.05 eV lower.", "−1": "It found no state more than 0.05 eV lower.", "−2": "It found no state more than 0.05 eV lower.", "−3": "It found no state more than 0.05 eV lower.", "−5": "It found no state more than 0.05 eV lower."}}, "g0w0": {"method": "Our DFT code ran G₀W₀ from r²SCAN, without spin–orbit coupling, on the host's own cell, with a k-mesh of 3×3×3, and on the defect's closed shells, with the supercell's 72 sites and one k-point. A closed shell's quasiparticle gives the level with the atoms held, and our own code corrects that for the cell's size, taking its charge as a point. VASP's energy of the relaxation that follows is added where an electron leaves, and subtracted where one arrives. A level that takes several electrons at once is the mean of its steps. These levels weren't converged in the cell's size or checked against measurements, and a d or f level can depend strongly on the functional from which G₀W₀ starts.", "host's_gap_eV": 6.11, "levels": {"(+1/−1)": {"r²SCAN's_level_as_percent_of_HSE06's_gap": 26, "no_value_in_G₀W₀": "Some of the charge went to a band."}, "(−1/−2)": {"r²SCAN's_level_as_percent_of_HSE06's_gap": 58, "G₀W₀'s_level_above_its_valence_band_eV": 3.28, "as_percent_of_its_gap": 54, "steps": [{"from_charge": -1, "to_charge": -2, "G₀W₀'s_level_with_the_atoms_held_eV": 4.53, "r²SCAN's_relaxation_energy_eV": 1.22, "change_in_a_larger_supercell_eV": -0.03}]}, "(−2/−3)": {"r²SCAN's_level_as_percent_of_HSE06's_gap": 61, "G₀W₀'s_level_above_its_valence_band_eV": 3.41, "as_percent_of_its_gap": 56, "steps": [{"from_charge": -3, "to_charge": -2, "G₀W₀'s_level_with_the_atoms_held_eV": 1.56, "r²SCAN's_relaxation_energy_eV": 1.83, "change_in_a_larger_supercell_eV": 0.02}]}}}}, "HSE06": {"method": {"name": "HSE06 supercell at one k-point, with the atoms relaxed from where r²SCAN left them after a search in PBEsol, and from the structures that were supplied afterwards, and corrected for its size, with r²SCAN's changes of energy in a larger supercell of 144 atoms", "program": "Our DFT code, after the semilocal runs in VASP 6.6.1, with our own scripts for the search, the relaxations and the size correction", "known_error": "As it's run here, against 33 measured levels of 4d and 5d metals on a site (21 in Si or Ge), this method was 0.12 eV off on average, or 10% of the gap (32% at worst), and mostly too high, where guessing mid-gap is 26% off. Any that it didn't find in the gap (6) count as at its edge. That passed our mark. The tests of the method as it's run here weren't blind: the calculation, and our rules for which values count, were refined after results on those cases had been seen, though nothing was fitted to them."}, "values": {"host_band_gap_eV": 5.72, "stable_charges": [1, -1, -2, -3, -5], "further_charges_may_be_stable": true, "transition_levels": [{"charges": "+1/-1", "above_valence_band_eV": 1.38, "below_conduction_band_eV": 4.34}, {"charges": "-1/-2", "above_valence_band_eV": 3.39, "below_conduction_band_eV": 2.34}, {"charges": "-2/-3", "above_valence_band_eV": 3.63, "below_conduction_band_eV": 2.1}, {"charges": "-3/-5", "above_valence_band_eV": 4.83, "below_conduction_band_eV": 0.89}], "capture_of_a_carrier": {"charge_before": -2, "captures": "hole", "zero_phonon_line_eV": 3.39, "relaxation_energy_eV": 1.28, "mean_phonon_energy_meV": 64, "huang_rhys_factor": 19.9, "classical_barrier_to_nonradiative_capture_eV": 0.87, "emission_peak_if_radiative_eV": 2.11, "emission_width_at_300_K_eV": 0.74}}, "second_code": {"method": "For a random sample, VASP repeated this study in HSE06 with its own PAW files, from the same structures of r²SCAN's and those that were supplied, which it relaxed. It shares the host's gap, the step from the supercell's k-point to the valence-band top, the permittivity and r²SCAN's changes in a larger supercell. It tried only the spins that those structures had, and made no search for a lower state.", "levels_above_valence_band": {"(+1/−1)": {"dft_eV": 1.38, "VASP_eV": 1.3, "difference_as_percent_of_the_gap": -1.4}, "(−1/−2)": {"dft_eV": 3.39, "VASP_eV": 3.26, "difference_as_percent_of_the_gap": -2.2}, "(−2/−3)": {"dft_eV": 3.63, "VASP_eV": 3.59, "difference_as_percent_of_the_gap": -0.6}, "(−3/−5)": {"dft_eV": 4.83, "VASP_eV": 4.87, "difference_as_percent_of_the_gap": 0.6}}, "formation_energy_from_the_elements_in_mid_gap": {"dft_eV": 11.79, "VASP_eV": 11.96, "difference_as_percent": 1.5}}}, "DD-RSH-CAM": {"method": {"name": "DD-RSH-CAM supercell at one k-point, with the atoms relaxed from where r²SCAN left them after a search in PBEsol, and from the structures that were supplied afterwards, and corrected for its size, with r²SCAN's changes of energy in a larger supercell of 144 atoms", "program": "Our DFT code, after the semilocal runs in VASP 6.6.1, with our own scripts for the search, the relaxations and the size correction", "known_error": "As it's run here, against 31 measured levels of 4d and 5d metals on a site (21 in Si or Ge), this method was 0.17 eV off on average, or 13% of the gap (32% at worst), and mostly too high, where guessing mid-gap is 25% off. Any that it didn't find in the gap (6) count as at its edge. That passed our mark. It gave no value for 2 more. The tests of the method as it's run here weren't blind: the calculation, and our rules for which values count, were refined after results on those cases had been seen, though nothing was fitted to them."}, "values": {"host_band_gap_eV": 6.84, "stable_charges": [1, -1, -2, -3, -5], "further_charges_may_be_stable": true, "transition_levels": [{"charges": "+1/-1", "above_valence_band_eV": 1.89, "below_conduction_band_eV": 4.96}, {"charges": "-1/-2", "above_valence_band_eV": 3.86, "below_conduction_band_eV": 2.99}, {"charges": "-2/-3", "above_valence_band_eV": 4.33, "below_conduction_band_eV": 2.52}, {"charges": "-3/-5", "above_valence_band_eV": 5.66, "below_conduction_band_eV": 1.18}], "capture_of_a_carrier": {"charge_before": -2, "captures": "hole", "zero_phonon_line_eV": 3.86, "relaxation_energy_eV": 1.38, "mean_phonon_energy_meV": 65, "huang_rhys_factor": 21.1, "classical_barrier_to_nonradiative_capture_eV": 1.11, "emission_peak_if_radiative_eV": 2.48, "emission_width_at_300_K_eV": 0.76}}, "second_code": {"method": "For a random sample, VASP repeated this study in DD-RSH-CAM with its own PAW files, from the same structures of r²SCAN's and those that were supplied, which it relaxed. It shares the host's gap, the step from the supercell's k-point to the valence-band top, the permittivity and r²SCAN's changes in a larger supercell. It tried only the spins that those structures had, and made no search for a lower state.", "levels_above_valence_band": {"(+1/−1)": {"dft_eV": 1.89, "VASP_eV": 1.76, "difference_as_percent_of_the_gap": -1.8}, "(−1/−2)": {"dft_eV": 3.86, "VASP_eV": 3.67, "difference_as_percent_of_the_gap": -2.8}, "(−2/−3)": {"dft_eV": 4.33, "VASP_eV": 4.27, "difference_as_percent_of_the_gap": -0.8}, "(−3/−5)": {"dft_eV": 5.66, "VASP_eV": 5.64, "difference_as_percent_of_the_gap": -0.3}}}}}, "agreement": "The functionals r²SCAN, HSE06 and DD-RSH-CAM agree that this defect can turn positive (a donor level) or negative (an acceptor level), and that it is stable at a charge of +1, −1, −2, −3 and −5. A level counts here however deep it is, and needn't dope the crystal. Further charges may be stable in each. Of the levels that can be compared, (+1/−1) differs most: r²SCAN, HSE06 and DD-RSH-CAM put it 26%, 24% and 28% of the way up their gaps, and differ by 4% of the gap. These results aren't independent: they share the structures that were supplied, the hybrids otherwise start from r²SCAN's structures and spins, or from each other's, and try no other charge, and r²SCAN takes HSE06's band edges.", "formation_energy_from_the_elements_in_mid_gap": {"about": "The guest comes from its element at 0 K, and any atom that it replaces returns to its own, so no compound limits their chemical potentials. The Fermi level is in the middle of HSE06's gap, and each method has its own lowest charge there. The elements have r²SCAN's structures and magnetic orders in each method, but for weak moments and moves worth under 0.05 eV, and any change that r²SCAN found in a larger supercell is added in each. Unless it's noted otherwise, the r²SCAN and rev-vdW-DF2 values are VASP's, shifted by our DFT code's difference from it on single points in r²SCAN. The HSE06 value comes from the same code and supercells as its levels, with no dispersion forces. The rev-vdW-DF2 value comes from single points in VASP on r²SCAN's structures and spins, at each charge within 0.5 eV of the lowest in r²SCAN. HSE06's and rev-vdW-DF2's formation energies haven't been checked against measurements. HSE06's value rests on elemental Hf, and a hybrid is poorly suited to a metal with partly filled d bands. The shift of VASP's values is 0.21 eV downwards.", "r²SCAN": {"program": "VASP, shifted towards our DFT code", "charge": -1, "energy_eV": 11.61}, "HSE06": {"program": "our DFT code", "charge": -1, "energy_eV": 11.79, "by_charge_with_fermi_level_at_valence_band_top_eV": {"+1": 11.88, "−1": 14.65, "−2": 18.04, "−3": 21.66, "−5": 31.33}}, "rev-vdW-DF2": {"program": "VASP, shifted towards our DFT code", "charge": -1, "energy_eV": 11.1}, "agreement": {"on_the_sign": "they agree", "spread_eV": 0.69, "spread_as_percent_of_the_mean_size": 6}}, "explaining_quantities": {"about": "These are for the first supercell, and the charges that came out stable, except those whose energy is only an estimate. Each functional relaxes from the last one's structure, and stops once it's predicted to gain under 8 meV more (16 in r²SCAN, after its first step), so distances may be a few hundredths of an Å off its own minimum, or still the last one's. One k-point can split bonds that should be equal, by as much as 6% for a soft centre in a narrow gap, and so a splitting of that size doesn't show a real distortion. A guest's move off its site may be false too. Orbitals are Kohn–Sham ones at the supercell's one k-point, which misses the band edges, and count from that functional's own valence-band top with no correction for the cell's charge, so they aren't transition levels. The nearest atoms needn't all be bonded.", "host_band_edges_on_r²SCAN's_structure_with_the_mean_potentials_aligned": {"r²SCAN": {"valence_band_top_eV": 0.0, "conduction_band_bottom_eV": 4.55}, "HSE06": {"valence_band_top_eV": -0.7, "conduction_band_bottom_eV": 4.98}}, "host_static_permittivity_in_r²SCAN_principal_values": [14.6, 18.2, 20.1], "r²SCAN": {"moments_and_shares": "within VASP's atomic spheres", "nearest_atoms_of_the_replaced_atom_Å": {"O": [2.04, 2.05, 2.13, 2.14, 2.16, 2.24, 2.25]}, "by_charge": {"+1": {"no_atom_moved_in_this_functional": true, "nearest_atoms_Å": {"O": [1.98, 1.99, 2.05, 2.05, 2.09, 2.11, 2.83]}, "guest_off_its_site_Å": 0.28, "largest_move_of_a_host_atom_Å": 0.31, "the_cell's_moment_μB": 0, "highest_filled_orbital": {"eV": -0.08, "percent_on_the_guest": 0}, "lowest_empty_orbital": {"eV": 1.47, "percent_on_the_guest": 40}}, "-1": {"no_atom_moved_in_this_functional": true, "nearest_atoms_Å": {"O": [1.96, 1.98, 1.99, 2.04, 2.91, 3.0], "Hf": [3.0]}, "guest_off_its_site_Å": 0.78, "largest_move_of_a_host_atom_Å": 0.26, "the_cell's_moment_μB": 0, "highest_filled_orbital": {"eV": 0.06, "percent_on_the_guest": 8}, "lowest_empty_orbital": {"eV": 2.74, "percent_on_the_guest": 48}}, "-2": {"no_atom_moved_in_this_functional": true, "nearest_atoms_Å": {"O": [2.05, 2.07, 2.08, 2.25, 2.89, 2.93], "Hf": [3.01]}, "guest_off_its_site_Å": 0.73, "largest_move_of_a_host_atom_Å": 0.28, "the_cell's_moment_μB": 1, "moment_on_the_guest_μB": 0.52, "highest_filled_orbital": {"eV": 2.0, "percent_on_the_guest": 49}, "lowest_empty_orbital": {"eV": 3.08, "percent_on_the_guest": 55}}, "-3": {"nearest_atoms_Å": {"O": [1.99, 2.01, 2.64, 2.67, 2.91], "Hf": [2.8, 3.02]}, "guest_off_its_site_Å": 1.24, "largest_move_of_a_host_atom_Å": 0.94, "the_cell's_moment_μB": 0, "highest_filled_orbital": {"eV": 1.05, "percent_on_the_guest": 47}, "lowest_empty_orbital": {"eV": 4.82, "percent_on_the_guest": 8}}, "-5": {"nearest_atoms_Å": {"O": [2.23, 2.77, 2.82, 2.83, 2.84], "Hf": [2.63, 2.75]}, "guest_off_its_site_Å": 1.74, "largest_move_of_a_host_atom_Å": 1.68, "the_cell's_moment_μB": 0, "highest_filled_orbital": {"eV": 2.07, "percent_on_the_guest": 34}, "lowest_empty_orbital": {"eV": 4.89, "percent_on_the_guest": 1}}}}, "HSE06": {"moments_and_shares": "Hirshfeld's and Voronoi's, in our DFT code", "nearest_atoms_of_the_replaced_atom_Å": {"O": [2.04, 2.05, 2.13, 2.14, 2.16, 2.24, 2.25]}, "by_charge": {"+1": {"nearest_atoms_Å": {"O": [1.94, 1.95, 2.01, 2.01, 2.05, 2.08, 2.84]}, "guest_off_its_site_Å": 0.28, "largest_move_of_a_host_atom_Å": 0.33, "the_cell's_moment_μB": 0, "highest_filled_orbital": {"eV": -0.07, "percent_on_the_guest": 0}, "lowest_empty_orbital": {"eV": 2.91, "percent_on_the_guest": 37}}, "-1": {"nearest_atoms_Å": {"O": [1.93, 1.96, 1.98, 2.0, 2.9, 2.99], "Hf": [2.99]}, "guest_off_its_site_Å": 0.77, "largest_move_of_a_host_atom_Å": 0.25, "the_cell's_moment_μB": 0, "highest_filled_orbital": {"eV": 0.06, "percent_on_the_guest": 6}, "lowest_empty_orbital": {"eV": 4.28, "percent_on_the_guest": 42}}, "-2": {"nearest_atoms_Å": {"O": [2.04, 2.07, 2.07, 2.23, 2.86, 2.91, 2.99]}, "guest_off_its_site_Å": 0.7, "largest_move_of_a_host_atom_Å": 0.27, "the_cell's_moment_μB": 1, "moment_on_the_guest_μB": 0.54, "highest_filled_orbital": {"eV": 2.08, "percent_on_the_guest": 41}, "lowest_empty_orbital": {"eV": 4.47, "percent_on_the_guest": 50}}, "-3": {"nearest_atoms_Å": {"O": [1.97, 1.99, 2.62, 2.66, 2.91], "Hf": [2.81, 3.03]}, "guest_off_its_site_Å": 1.22, "largest_move_of_a_host_atom_Å": 0.91, "the_cell's_moment_μB": 0, "highest_filled_orbital": {"eV": 1.31, "percent_on_the_guest": 43}, "lowest_empty_orbital": {"eV": 6.0, "percent_on_the_guest": 6}}, "-5": {"nearest_atoms_Å": {"O": [2.21, 2.79, 2.8, 2.82, 2.85], "Hf": [2.65, 2.76]}, "guest_off_its_site_Å": 1.72, "largest_move_of_a_host_atom_Å": 1.69, "the_cell's_moment_μB": 0, "highest_filled_orbital": {"eV": 2.54, "percent_on_the_guest": 34}, "lowest_empty_orbital": {"eV": 6.05, "percent_on_the_guest": 3}}}}, "DD-RSH-CAM": {"moments_and_shares": "Hirshfeld's and Voronoi's, in our DFT code", "nearest_atoms_of_the_replaced_atom_Å": {"O": [2.05, 2.05, 2.13, 2.14, 2.15, 2.24, 2.25]}, "by_charge": {"+1": {"nearest_atoms_Å": {"O": [1.93, 1.94, 2.0, 2.01, 2.04, 2.08, 2.86]}, "guest_off_its_site_Å": 0.29, "largest_move_of_a_host_atom_Å": 0.34, "the_cell's_moment_μB": 0, "highest_filled_orbital": {"eV": -0.08, "percent_on_the_guest": 0}, "lowest_empty_orbital": {"eV": 4.04, "percent_on_the_guest": 37}}, "-1": {"nearest_atoms_Å": {"O": [1.93, 1.96, 1.97, 1.99, 2.92, 3.01], "Hf": [2.99]}, "guest_off_its_site_Å": 0.8, "largest_move_of_a_host_atom_Å": 0.25, "the_cell's_moment_μB": 0, "highest_filled_orbital": {"eV": 0.06, "percent_on_the_guest": 3}, "lowest_empty_orbital": {"eV": 5.46, "percent_on_the_guest": 42}}, "-2": {"nearest_atoms_Å": {"O": [2.04, 2.07, 2.08, 2.22, 2.84, 2.9, 2.96]}, "guest_off_its_site_Å": 0.67, "largest_move_of_a_host_atom_Å": 0.26, "the_cell's_moment_μB": 1, "moment_on_the_guest_μB": 0.56, "highest_filled_orbital": {"eV": 1.87, "percent_on_the_guest": 38}, "lowest_empty_orbital": {"eV": 5.74, "percent_on_the_guest": 51}}, "-3": {"nearest_atoms_Å": {"O": [1.98, 2.0, 2.63, 2.65, 2.9], "Hf": [2.83, 3.06]}, "guest_off_its_site_Å": 1.19, "largest_move_of_a_host_atom_Å": 0.88, "the_cell's_moment_μB": 0, "highest_filled_orbital": {"eV": 1.46, "percent_on_the_guest": 45}, "lowest_empty_orbital": {"eV": 7.12, "percent_on_the_guest": 4}}, "-5": {"nearest_atoms_Å": {"O": [2.21, 2.78, 2.8, 2.83, 2.85], "Hf": [2.66, 2.77]}, "guest_off_its_site_Å": 1.7, "largest_move_of_a_host_atom_Å": 1.67, "the_cell's_moment_μB": 0, "highest_filled_orbital": {"eV": 2.98, "percent_on_the_guest": 35}, "lowest_empty_orbital": {"eV": 7.16, "percent_on_the_guest": 3}}}}}, "structure": {"host": {"relaxed_in": "r²SCAN", "relaxed_by": "our DFT code", "cell": {"a": 5.113, "b": 5.182, "c": 5.295, "beta": 99.47}, "sites": [["Hf", "4e", 0.2237, 0.0419, 0.2917], ["O", "4e", 0.052, 0.7423, 0.5215], ["O", "4e", 0.4299, 0.1661, 0.6561]], "starting_structure": "a measured one from the Crystallography Open Database"}, "defect_in_r²SCAN": {"supercell_vectors_Å": [[5.978, -5.182, -5.23], [5.978, 5.182, -5.23], [3.385, 0.0, 10.441]], "the_16_nearest_atoms_from_the_guest_by_charge_Å": {"+1": [["O", 1.74, -0.94, 0.05], ["O", 0.71, 0.8, 1.68], ["O", 0.99, 1.53, -0.93], ["O", -1.09, -1.43, 0.97], ["O", -1.61, 1.16, 0.67], ["O", -0.75, -1.18, -1.58], ["O", -1.38, 1.34, -2.07], ["Hf", 2.47, -0.33, 1.99], ["Hf", -0.53, 2.34, 2.38], ["O", 1.21, -1.8, 2.66], ["Hf", -2.31, -2.45, -0.69], ["Hf", -2.8, -0.36, 1.97], ["Hf", -2.29, 2.7, -0.73], ["O", -3.49, -1.0, 0.11], ["Hf", 0.28, 2.25, -2.87], ["O", 3.46, 1.22, 0.74]], "-1": [["O", 0.84, 1.77, 0.08], ["O", 1.5, -0.93, 0.9], ["O", -1.02, -1.55, -0.72], ["O", -1.44, 1.07, -0.97], ["O", 0.43, 0.72, 2.79], ["Hf", 0.17, 2.29, -1.93], ["O", -1.54, -1.65, 1.98], ["O", 1.32, 0.73, -2.62], ["O", -2.08, 1.29, 1.81], ["O", 1.84, -1.91, -1.65], ["Hf", -2.14, -0.41, -2.38], ["Hf", 2.06, -0.33, 2.87], ["Hf", 0.13, -3.02, -1.92], ["Hf", -2.55, -2.55, 0.33], ["Hf", -2.52, 2.62, 0.33], ["Hf", 2.6, -2.55, 0.25]], "-2": [["O", 0.82, 1.88, 0.01], ["O", -1.08, -1.55, -0.86], ["O", 1.58, -0.98, 0.93], ["O", -1.56, 1.2, -1.09], ["O", 0.44, 0.73, 2.76], ["O", -1.53, -1.61, 1.91], ["Hf", 0.15, 2.29, -1.95], ["O", -2.07, 1.32, 1.76], ["O", 1.32, 0.76, -2.68], ["O", 1.85, -1.88, -1.7], ["Hf", -2.12, -0.36, -2.41], ["Hf", 2.08, -0.32, 2.82], ["Hf", 0.12, -2.97, -1.97], ["Hf", -2.55, -2.51, 0.25], ["Hf", -2.49, 2.63, 0.26], ["Hf", 2.62, -2.53, 0.2]], "-3": [["O", -0.05, 1.94, -0.43], ["O", 0.36, -1.66, 1.07], ["O", -1.88, -1.39, -1.21], ["O", -0.39, 0.88, 2.49], ["Hf", 1.19, -0.28, 2.52], ["O", 1.01, -1.81, -2.05], ["Hf", 1.74, -2.47, -0.14], ["O", 2.39, 1.37, 1.28], ["O", -2.42, 1.37, -1.46], ["O", 0.46, 0.86, -3.02], ["O", -2.43, -1.48, 1.61], ["Hf", 1.74, 2.85, -0.14], ["O", 2.83, 1.27, -1.36], ["Hf", -0.75, 2.37, -2.3], ["O", 2.87, -1.31, 1.49], ["Hf", 2.17, -0.25, -2.75]], "-5": [["O", -0.57, 2.15, -0.14], ["Hf", 1.2, -2.33, 0.17], ["Hf", 0.69, -0.2, 2.65], ["O", 0.64, -1.86, -1.96], ["O", -0.83, 1.03, 2.49], ["O", 0.03, -2.05, 1.95], ["O", -2.32, -1.31, -0.97], ["O", -0.02, 0.92, -2.75], ["O", 2.0, 1.49, 1.52], ["Hf", 1.73, -0.15, -2.44], ["O", 2.48, 1.4, -1.15], ["Hf", 1.27, 2.9, 0.07], ["O", 2.48, -1.21, 1.72], ["O", 2.9, -1.19, -0.89], ["Hf", -1.2, 2.46, -2.02], ["O", -2.89, 1.48, -1.2]]}}}, "notes": {"on all the methods": ["Charges from +1 to −5 were calculated, in a supercell of 72 atoms whose images lie 9.5 Å apart. There, at one mean-value k-point, away from Γ, VASP relaxed 120 defect structures with PBEsol, and then, with r²SCAN, the best at each charge that the defect held. A relaxation stops, often at its first step in the second functional, once it is predicted to gain under 4 meV more in the first or 8 meV in the second (16 after its first step), and that gain is counted. One that runs out of steps may have up to 50 meV left. The size correction (after Kumagai and Oba) uses a static permittivity of 15 to 20 by axis. Of the structures in PBEsol, 60 began from random distortions, at charges of +1, 0, −1, −2 and −3. Where PBEsol left other forms near the best there, the lowest few were relaxed in r²SCAN too. Last, eight in PBEsol began from the best structure of a nearby charge. That stage, with its finds carried to nearby charges, lowered the first supercell's own state by 0.32 eV at −3. After all that, two more structures were supplied, since other runs of ours suggested a lower state or a further stable charge. At −4 and −5 there were two from a separate search of ours for the same defect, in r²SCAN and HSE06, whose moves of the atoms were copied from a wider supercell. Each was relaxed in r²SCAN in the first supercell and, if it was sound there, in the larger one, which decides. At −4 and −5 it gave the only state that the defect holds by itself in r²SCAN. This study's search in PBEsol hadn't reached −4 and −5. No such find was supplied at other charges, whose changes in the larger supercell stay as they were.", "Only the nearest neighbours are listed, so longer bonds may be left out.", "Every value leaves out spin–orbit coupling, which in r²SCAN hardly changes the host's gap. It is strong in the 5d shell of Au, so any level or spin that involves that shell is less sure.", "The host was relaxed with its symmetry kept. On a coarser k-mesh that both codes took, VASP's gap with the supercell's PAW files differs from our DFT code's in HSE06 by −0.087 eV (−1.5%), and in DD-RSH-CAM by −0.165 eV (−2.4%). The conduction-band bottom is set by our DFT code's gap, so depths below it from VASP's cells would change by as much against VASP's own.", "DD-RSH-CAM's share of exact exchange comes from the electronic permittivity in r²SCAN, and wasn't made self-consistent. Fitted to the screening in the random-phase approximation on r²SCAN's bands, its inverse range is 1.51 Å⁻¹.", "The search can still miss a lower structure. In 91 settled defects of a random sample, twelve further random starting structures at each charge that they held lowered the least energy at some Fermi level by over 0.1 eV in 11, in r²SCAN's first supercell. The median of those falls was 0.4 eV (17% of the gap), and the largest 1.9 eV. Counting unstable charges too, 27 of 424 states fell by over 0.1 eV. This record's values include no such further random structures.", "At a charge of −3, the stage with random starts replaced the search's earlier state, for a gain of under 0.5 eV. That earlier state didn't go on to any larger supercell or hybrid, where it could be the lower. ", "To scale any error here, 0.1 eV is 1.8% of this crystal's gap in HSE06. The tests and other runs of ours that the methods' notes cite mostly used earlier builds of the programs."], "on r²SCAN": ["Aligned by the mean electrostatic potential, HSE06's valence-band top lies 0.70 eV below r²SCAN's, and its conduction-band bottom 0.43 eV above r²SCAN's, whose gap is 4.55 eV with the supercell's settings. Unless it is said below, a deep level stays put while those edges move, so its depth changes by that edge's shift.", "With r²SCAN, VASP also relaxed the states that are stable or nearly so in a larger supercell, of 144 atoms whose images lie 12.4 Å apart, and corrected them likewise. That changed their energies by +0.04 eV at +1, +0.04 eV at 0, +0.03 eV at −1, −0.01 eV at −2, +0.01 eV at −3, −0.07 eV at −4 and −0.15 eV at −5. The results include those changes, while the structures and the relaxation that follows a capture are the first cell's. Any other charge takes the change of the nearest one that was repeated. Counting from the valence-band top, the first cell alone gave (+1/−1) at 1.46 eV; (−1/−2) at 3.31 eV; (−2/−3) at 3.47 eV; (−3/−5) at 4.77 eV.", "The level (+1/−1) takes more than one electron at once (negative U), and there the charge 0 lies 0.21 eV higher. The level (−3/−5) takes more than one electron at once (negative U), and there the charge −4 lies 0.64 eV higher.", "At a charge of −1, it has 4 O at 1.96 to 2.04 Å, where Hf had 7 O at 2.04 to 2.25 Å (of which 3 O are now 2.91 to 3.05 Å away), and lies 0.8 Å off the site. At a charge of −2, with one unpaired electron and 53% of the atoms' spin on one Au, it has 4 O at 2.05 to 2.25 Å, where Hf had 7 O at 2.04 to 2.25 Å (of which 3 O are now 2.89 to 3.02 Å away), and lies 0.7 Å off the site. At a charge of +1, it has 6 O at 1.98 to 2.11 Å, where Hf had 7 O at 2.04 to 2.25 Å (of which 1 O is now 2.83 Å away), and lies 0.3 Å off the site. At a charge of −3, it has 2 O at 2.00 Å, where Hf had 7 O at 2.04 to 2.25 Å (of which 5 O are now 2.64 to 3.54 Å away), and lies 1.2 Å off the site, and one O atom has moved 0.9 Å off its site. At a charge of −5, it has 1 O at 2.23 Å and 1 Hf at 2.63 Å, where Hf had 7 O at 2.04 to 2.25 Å (of which 6 O are now 2.82 to 4.08 Å away), and lies 1.7 Å off the site, and one O atom has moved 1.7 Å away from the defect's site.", "At a charge of −2 the defect can capture a hole from the valence-band top, which frees 3.28 eV. The atoms then move, by 2.0 amu^½ Å in mass-weighted distance, and give 1.07 eV to phonons, so the emission peaks at 2.21 eV. Of that relaxation, 0.31 eV is the correction for the cell's size, mostly for the ions' polarisation beyond it. The motion and its forces are only those within the cell. By the forces that set off that motion, the phonons' mean energy is 61 meV, and so the Huang–Rhys factor is 18. That makes the band 0.60 eV wide at half its height in the cold, and 0.66 eV at 300 K. The two states' parabolas cross 1.1 eV up, which is the classical barrier to capture without light. Any error in HSE06's gap passes into these energies. Stiff modes rule the phonons' mean energy, so the Huang–Rhys factor is a lower bound. This isn't the light of a transition within Au's own d or f shells, which wasn't calculated. The hole is taken from its band's edge, though by this method it first traps itself in this crystal, by 0.40 eV, which would lower the zero-phonon line by as much. In our tests of an earlier version of this method in GaN, emission peaks were 0.15 to 0.9 eV too low, or 4 to 26% of its gap.", "Where Au has a partly filled d or f shell, its levels are less sure, since r²SCAN misplaces such a shell. At a charge of −5 the correction for the cell's size is 2.2 eV. It takes the charge as a point, and hasn't been tested here at so high a charge, so what rests on that state is less sure than usual. The study stops at a charge of −5, though the defect may have room for more electrons. So a level may be missing, and the formation energy too high where the Fermi level is high.", "O₂ is taken as no richer than at 1000 K and 1 bar, and all else is at 0 K. With the Fermi level less than 1.68 eV below the conduction-band bottom its energy is below zero, so it would form until it had pushed the Fermi level back.", "The size correction reaches 2.2 eV in the first supercell, so the energy at a charge of −5 is less sure. The charge −2 is stable by only 0.11 eV, which is within this method's error, so it may not be stable at all. HSE06 often makes so wide a gap too narrow, by a few tenths of an eV or, in the widest, by over 2 eV, so levels may lie further from one edge or both than is given, and one just inside the true gap may be missed. The edges' error also passes into the formation energies of charged states, and of those with a shallow or localised carrier.", "The chemical potentials rest on energies at 0 K in r²SCAN, by our DFT code, of the elements, the host and any competing phases, each relaxed within its symmetry and searched for lower magnetic states in small cells. Those phases were picked from lists of known and predicted crystals by earlier calculations and learned potentials' estimates, so one may have been missed. Unmeasured cells that seem to be only the host with a little of the guest weren't counted."], "on HSE06": ["Our DFT code then relaxed the perfect cell and seven of the defect's structures in HSE06, on the same lattice. The perfect cell's atoms hardly moved. The valence-band top and the gap of 5.72 eV are HSE06's by our DFT code for the crystal's own cell, whose atoms were relaxed likewise, but on a k-mesh and with its symmetry kept. That widened the gap by 0.04 eV.", "At each structure's end our DFT code searched for a lower electronic state, with the net spin free. The atoms were held in that search, so it can miss a state that is lower only once they have moved. For the states that count it found none more than 0.03 eV lower.", "Last, this hybrid relaxed the defect straight from each supplied structure. At −4 and −5 that gave the state that counts, whose gain on relaxing is from there.", "With r²SCAN, VASP also relaxed the states that are stable or nearly so in a larger supercell, of 144 atoms whose images lie 12.4 Å apart, and corrected them likewise. That changed their energies by +0.04 eV at +1, +0.04 eV at 0, +0.03 eV at −1, −0.01 eV at −2, +0.01 eV at −3, −0.07 eV at −4 and −0.15 eV at −5. HSE06 wasn't run in that cell, and its energies at those charges are given the same changes. Any other charge takes the change of the nearest one that was repeated.", "As the Fermi level rises through the gap, the defect's charge goes from +1 to −1, then −2, then −3, then −5. (+1/−1) lies 1.38 eV above the valence-band top and 4.34 eV below the conduction-band bottom. It takes more than one electron at once (negative U), and there the charge 0 lies 0.30 eV higher. (−1/−2) lies 3.39 eV above the valence-band top and 2.34 eV below the conduction-band bottom. (−2/−3) lies 3.63 eV above the valence-band top and 2.10 eV below the conduction-band bottom. (−3/−5) lies 4.83 eV above the valence-band top and 0.89 eV below the conduction-band bottom. It takes more than one electron at once (negative U), and there the charge −4 lies 0.67 eV higher.", "Counting from the valence-band top, the study from r²SCAN's energies, in HSE06's gap of 5.68 eV on r²SCAN's structure, has (+1/−1) at 1.45 eV; (−1/−2) at 3.28 eV; (−2/−3) at 3.49 eV; (−3/−5) at 4.69 eV.", "At a charge of −1, it has 4 O at 1.93 to 2.00 Å, where Hf had 7 O at 2.04 to 2.24 Å (of which 3 O are now 2.90 to 3.02 Å away), and lies 0.8 Å off the site. At a charge of −2, with one unpaired electron and 54% of the atoms' spin on one Au, it has 4 O at 2.04 to 2.23 Å, where Hf had 7 O at 2.04 to 2.24 Å (of which 3 O are now 2.86 to 2.99 Å away), and lies 0.7 Å off the site. At a charge of +1, it has 6 O at 1.94 to 2.08 Å, where Hf had 7 O at 2.04 to 2.24 Å (of which 1 O is now 2.84 Å away), and lies 0.3 Å off the site. At a charge of −3, it has 2 O at 1.98 Å, where Hf had 7 O at 2.04 to 2.24 Å (of which 5 O are now 2.62 to 3.52 Å away), and lies 1.2 Å off the site, and one O atom has moved 0.9 Å off its site. At a charge of −5, it has 1 O at 2.21 Å and 1 Hf at 2.65 Å, where Hf had 7 O at 2.04 to 2.24 Å (of which 6 O are now 2.80 to 4.06 Å away), and lies 1.7 Å off the site, and one O atom has moved 1.7 Å away from the defect's site.", "The defect's own relaxation in HSE06 gained 0.08 eV at +1, 0.04 eV at 0, 0.03 eV at −1, 0.01 eV at −2, 0.01 eV at −3, 0.66 eV at −4 and 0.88 eV at −5.", "At a charge of −2 the defect can capture a hole from the valence-band top, which frees 3.39 eV. The atoms then move, by 2.2 amu^½ Å in mass-weighted distance, and give 1.28 eV to phonons, so the emission peaks at 2.11 eV. Of that relaxation, 0.32 eV is the correction for the cell's size, mostly for the ions' polarisation beyond it. The motion and its forces are only those within the cell. By the forces that set off that motion, the phonons' mean energy is 64 meV, and so the Huang–Rhys factor is 20. That makes the band 0.68 eV wide at half its height in the cold, and 0.74 eV at 300 K. The two states' parabolas cross 0.87 eV up, which is the classical barrier to capture without light. Any error in HSE06's gap passes into these energies. Stiff modes rule the phonons' mean energy, so the Huang–Rhys factor is a lower bound. This isn't the light of a transition within Au's own d or f shells, which wasn't calculated. This hybrid's light, as it's calculated here, wasn't checked against measurement.", "Where Au has a partly filled d or f shell, its levels are less sure, since its starting structures and spins come mostly from semilocal functionals, and a hybrid too can misplace such a shell. At a charge of −5 the correction for the cell's size is 3.1 eV. It takes the charge as a point, and hasn't been tested here at so high a charge, so what rests on that state is less sure than usual. The study stops at a charge of −5, though the defect may have room for more electrons. So a level may be missing where the Fermi level is high.", "The charge −2 is stable by only 0.12 eV, which is within this method's error, so it may not be stable at all. HSE06 often makes so wide a gap too narrow, by a few tenths of an eV or, in the widest, by over 2 eV, so levels may lie further from one edge or both than is given, and one just inside the true gap may be missed."], "on DD-RSH-CAM": ["Our DFT code then relaxed the perfect cell and seven of the defect's structures in DD-RSH-CAM, on the same lattice. The perfect cell's atoms moved by up to 0.02 Å, which gained 0.04 eV, and the defect's structures were given the same moves beforehand. The valence-band top and the gap of 6.84 eV are DD-RSH-CAM's by our DFT code for the crystal's own cell, whose atoms were relaxed likewise, but on a k-mesh and with its symmetry kept. That widened the gap by 0.09 eV. DD-RSH-CAM's share of exact exchange falls from 100% at short range to 22% at long range, which is the inverse of the crystal's electronic permittivity, and is half way between at 0.3 Å. Where a band edge is made of d levels whose shell isn't full, DD-RSH-CAM's gap can be far too wide: by 1 to 3 eV in the monoxides from MnO to NiO (Liu et al., 2020, J. Phys.: Condens. Matter 32, 015502). In our tests it is 0.7 eV too wide in TiO₂, whose shell is empty, and in LiCoO₂, whose cobalt has no moment, it is 6.5 eV where HSE06 gives 4.2.", "At each structure's end our DFT code searched for a lower electronic state, with the net spin free. The atoms were held in that search, so it can miss a state that is lower only once they have moved. For the states that count it found none more than 0.03 eV lower.", "Last, this hybrid relaxed the defect straight from each supplied structure. At −4 and −5 that gave the state that counts, whose gain on relaxing is from there.", "With r²SCAN, VASP also relaxed the states that are stable or nearly so in a larger supercell, of 144 atoms whose images lie 12.4 Å apart, and corrected them likewise. That changed their energies by +0.04 eV at +1, +0.04 eV at 0, +0.03 eV at −1, −0.01 eV at −2, +0.01 eV at −3, −0.07 eV at −4 and −0.15 eV at −5. DD-RSH-CAM wasn't run in that cell, and its energies at those charges are given the same changes. Any other charge takes the change of the nearest one that was repeated.", "As the Fermi level rises through the gap, the defect's charge goes from +1 to −1, then −2, then −3, then −5. (+1/−1) lies 1.89 eV above the valence-band top and 4.96 eV below the conduction-band bottom. It takes more than one electron at once (negative U), and there the charge 0 lies 0.24 eV higher. (−1/−2) lies 3.86 eV above the valence-band top and 2.99 eV below the conduction-band bottom. (−2/−3) lies 4.33 eV above the valence-band top and 2.52 eV below the conduction-band bottom. (−3/−5) lies 5.66 eV above the valence-band top and 1.18 eV below the conduction-band bottom. It takes more than one electron at once (negative U), and there the charge −4 lies 0.64 eV higher.", "Counting from the valence-band top, the study from r²SCAN's energies, in HSE06's gap of 5.7 eV, has (+1/−1) at 1.45 eV; (−1/−2) at 3.28 eV; (−2/−3) at 3.49 eV; (−3/−5) at 4.69 eV. That puts (+1/−1) 4.23 eV, (−1/−2) 2.41 eV, (−2/−3) 2.19 eV and (−3/−5) 1.00 eV below HSE06's conduction-band bottom.", "At a charge of −1, it has 4 O at 1.93 to 1.99 Å, where Hf had 7 O at 2.04 to 2.25 Å (of which 3 O are now 2.92 to 3.04 Å away), and lies 0.8 Å off the site. At a charge of −2, with one unpaired electron and 55% of the atoms' spin on one Au, it has 4 O at 2.04 to 2.22 Å, where Hf had 7 O at 2.04 to 2.25 Å (of which 3 O are now 2.84 to 2.96 Å away), and lies 0.7 Å off the site. At a charge of +1, it has 6 O at 1.93 to 2.08 Å, where Hf had 7 O at 2.04 to 2.25 Å (of which 1 O is now 2.86 Å away), and lies 0.3 Å off the site. At a charge of −3, it has 2 O at 1.99 Å, where Hf had 7 O at 2.04 to 2.25 Å (of which 5 O are now 2.63 to 3.50 Å away), and lies 1.2 Å off the site, and one O atom has moved 0.9 Å off its site. At a charge of −5, it has 1 O at 2.21 Å and 1 Hf at 2.66 Å, where Hf had 7 O at 2.04 to 2.25 Å (of which 6 O are now 2.80 to 4.04 Å away), and lies 1.7 Å off the site, and one O atom has moved 1.7 Å away from the defect's site.", "The defect's own relaxation in DD-RSH-CAM gained 0.13 eV at +1, 0.07 eV at 0, 0.05 eV at −1, 0.03 eV at −2, 0.03 eV at −3, 0.68 eV at −4 and 0.90 eV at −5.", "At a charge of −2 the defect can capture a hole from the valence-band top, which frees 3.86 eV. The atoms then move, by 2.7 amu^½ Å in mass-weighted distance, and give 1.38 eV to phonons, so the emission peaks at 2.48 eV. Of that relaxation, 0.32 eV is the correction for the cell's size, mostly for the ions' polarisation beyond it. The motion and its forces are only those within the cell. By the forces that set off that motion, the phonons' mean energy is 65 meV, and so the Huang–Rhys factor is 21. That makes the band 0.71 eV wide at half its height in the cold, and 0.76 eV at 300 K. The two states' parabolas cross 1.1 eV up, which is the classical barrier to capture without light. Any error in DD-RSH-CAM's gap passes into these energies. Stiff modes rule the phonons' mean energy, so the Huang–Rhys factor is a lower bound. This isn't the light of a transition within Au's own d or f shells, which wasn't calculated. This hybrid's light, as it's calculated here, wasn't checked against measurement.", "Where Au has a partly filled d or f shell, its levels are less sure, since its starting structures and spins come mostly from semilocal functionals, and a hybrid too can misplace such a shell. At a charge of −5 the correction for the cell's size is 3.2 eV. It takes the charge as a point, and hasn't been tested here at so high a charge, so what rests on that state is less sure than usual. The study stops at a charge of −5, though the defect may have room for more electrons. So a level may be missing where the Fermi level is high."]}, "run_times": ["HSE06 single point, with a search for lower states, in our DFT code (72 atoms): 380 s on 8 vCPUs (AMD EPYC).", "HSE06 relaxation, with a search for lower states, in our DFT code, 5 runs (72 atoms): 234 to 1,663 s each on 8 vCPUs (AMD EPYC, Intel Xeon).", "HSE06 band edges of the host in our DFT code (12 atoms): 18 s on 16 vCPUs (AMD EPYC).", "HSE06 relaxation of the host's own cell in our DFT code (12 atoms): 77 s on 8 vCPUs (AMD EPYC).", "HSE06 band edges of the host in our DFT code (12 atoms): 34 s on 8 vCPUs (AMD EPYC).", "HSE06 relaxation, with a search for lower states, in our DFT code, 2 runs (72 atoms): 23 to 29 s each on one H200.", "HSE06 relaxation, with a search for lower states, in our DFT code (72 atoms): 21 s on one H100.", "DD-RSH-CAM single point, with a search for lower states, in our DFT code (72 atoms): 658 s on 8 vCPUs (AMD EPYC).", "DD-RSH-CAM relaxation, with a search for lower states, in our DFT code, 3 runs (72 atoms): 457 to 2,445 s each on 8 vCPUs (AMD EPYC).", "DD-RSH-CAM band edges of the host in our DFT code (12 atoms): 44 s on 16 vCPUs (AMD EPYC).", "DD-RSH-CAM relaxation of the host's own cell in our DFT code (12 atoms): 110 s on 8 vCPUs (AMD EPYC).", "DD-RSH-CAM band edges of the host in our DFT code (12 atoms): 155 s on 8 vCPUs (Intel Xeon).", "DD-RSH-CAM relaxation, with a search for lower states, in our DFT code, 4 runs (72 atoms): 32 to 52 s each on one H200.", "DD-RSH-CAM relaxation, with a search for lower states, in our DFT code (72 atoms): 61 s on one H100.", "HSE06 single point, with a search for lower states, in our DFT code (72 atoms): 14 s on one H200.", "DD-RSH-CAM single point, with a search for lower states, in our DFT code (72 atoms): 22 s on one H200.", "HSE06 single point of a reference in our DFT code, 2 runs (1 to 2 atoms): 15 to 61 s each on 8 vCPUs (AMD EPYC).", "r²SCAN single point, with a search for lower states, in our DFT code, 6 runs (72 atoms): 51 to 129 s each on 8 vCPUs (AMD EPYC).", "r²SCAN single point of a reference in our DFT code, 2 runs (1 to 2 atoms): 7 s each on 8 vCPUs (AMD EPYC, Intel Xeon).", "G₀W₀ of the host in our DFT code (12 atoms): 7 s on 32 vCPUs (AMD EPYC).", "G₀W₀ of a doped supercell in our DFT code, 3 runs (72 atoms): 85 to 106 s each on 16 vCPUs (AMD EPYC)."]}